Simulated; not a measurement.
{"title": "H₂O replacing H on (*O)₃SiH, on α-cristobalite SiO₂(101) with 4.9 single silanols per nm²", "sort": "exchange of an end group", "process": "chemical etching, by neutral molecules or atoms in a vacuum, with no ions, light or solvent", "equation": "(*O)₃SiH + H₂O(g) → (*O)₃Si(OH) + H₂(g)", "notation": "A star marks an atom that is bound to the rest of the solid, a dot a dangling bond, and (g) one molecule or atom in the gas.", "surface": "α-cristobalite SiO₂(101) with 4.9 single silanols per nm². On the reacting Si atom, H took the place of OH.", "molecules": ["H₂O, water"], "series": [{"series": "A molecule breaks one of a surface atom's bonds (the proton's relay: none; the surface: α-cristobalite SiO₂(101) with 4.9 single silanols per nm²; the site: 1; the bond: to H; the atom's end groups: H; the atom's bonds to the solid: 3)", "what_changes": "the etchant", "here": "H₂O"}, {"series": "A molecule breaks one of a surface atom's bonds (the etchant: H₂O; the proton's relay: none; the surface: α-cristobalite SiO₂(101) with 4.9 single silanols per nm²; the site: 1; the atom's bonds to the solid: 3; the kind of bond: an end group's)", "what_changes": "the atom's end groups", "here": "H, bond to H"}, {"series": "A molecule breaks one of a surface atom's bonds (the etchant: H₂O; the proton's relay: none; the atom's end groups: H; the atom's bonds to the solid: 3; the kind of bond: an end group's)", "what_changes": "the surface and its site", "here": "α-cristobalite SiO₂(101) with 4.9 single silanols per nm²; site 1; (*O)₃SiH; bond to H"}], "method": {"slab": "The slab was cut from the bulk crystal, with two sheets of tetrahedra. Its lowest layers are held at the bulk's places, and their cut bonds are capped with H. Its top was annealed with the learned potential PET-MAD-S 1.6, and r²SCAN+rVV10 then chose among several forms. For this record DFT relaxed all but the 40 held atoms of the slab's 111 (Si₃₂H₁₆O₆₃), in a periodic cell of 12.86 by 12.86 Å at 99° (1.63 nm²) that is 25 Å high. The cell's sides and the held atoms' places were set beforehand, with our DFT code, another plane-wave PAW code.", "dft": "Plane-wave PAW DFT in VASP 6.6.1, with a cutoff of 500 eV, the Γ point alone, Gaussian smearing of 0.01 eV and a dipole correction. Each gas is one molecule in a box, at the same cutoff. The PAW datasets are VASP's H_GW, O_GW_new and Si, whose projectors are applied in real space on slabs. Structures were converged on r²SCAN+rVV10's own forces, to 0.03 eV/Å unless a doubt says otherwise, by our optimiser, in which a learned potential only chooses the next point. Each energy is then a single point from a fresh start, with its total moment held at a whole number. Where a closed shell on a slab had orbitals that polarise easily, or a narrow gap, a start with opposed moments was tried too, and a triplet if that won, if the gap was narrow or, in r²SCAN+rVV10, if one atom had filled and empty levels close together. A molecule with a small gap was tried at other total moments. Other methods began from r²SCAN+rVV10's moments, and on a slab kept an open shell's total. The lowest state is given, and that search can miss a lower one. The values in HSE06-D3(BJ), rev-vdW-DF2 and RPBE are such single points on r²SCAN+rVV10's structures, and not those methods' own minima or saddles. RPBE has no dispersion term, so can put a state that dispersion binds, as it does a large adsorbed molecule, far too high. Short launches in RPBE start each run, seed its spins, and print the charges of r²SCAN+rVV10's orbitals, which they then hold still. Their energies and forces, of which VASP can warn, aren't used. HSE06's exact exchange is on VASP's coarser grid (PRECFOCK = Fast), which by an estimate puts about 1% of such cases off by 0.02 to 0.05 eV, or over 10% of a small value.", "search": "Paths were searched with the potential PET-MAD (PET-MAD-S 1.6, learned from r²SCAN without spin), with D3(BJ) added. From 1 choice of reacting atoms it relaxed 179 poses with the bonds half made, tried to climb from 26 of them to saddles, and drove the bonds from 16 other starts, and found 41 paths, repeats included. 8 of the lowest paths were then tried in DFT. The record gives one that runs downhill from the gas if there is one, and otherwise the lowest, preferring those without side reactions. Each saddle has a negative curvature in DFT, and was followed down on both sides. A lower path, or another reaction altogether, may exist. Any barrier between the gas and the path's start wasn't searched for in DFT. Beside those counts, a second search from 40 new starts, with another learned potential, offered DFT two further paths. The lowest product was also sought by a second search, from new starts.", "clusters": "A value “on a cluster” is the slab's in HSE06-D3(BJ), plus the named method's less HSE06-D3(BJ)'s on H6O4Si, which is cut from each structure around the reacting atoms, with H on its 3 cut bonds. A gas is its own cluster. Those runs are PySCF's, all-electron and scalar-relativistic (X2C), with density fitting and no counterpoise correction. The functionals are in x2c-TZVPPall with added diffuse functions, and the VV10 and rVV10 terms are evaluated on densities that were converged without them. CCSD(T) is on restricted Hartree–Fock orbitals in x2c-TZVPPall, with a frozen core, and without the empty natural orbitals that MP2 and HSE06 hardly fill. MP2 adds those orbitals and the step to x2c-QZVPPall with diffuse functions, without extrapolating. Whatever the cluster leaves out, such as most of a molecule's binding by dispersion, stays the hybrid's. As a test of the cut, the change from r²SCAN+rVV10 to HSE06-D3(BJ) in the barrier differs by 0.01 eV between cluster and slab, or 1% of that value. In six steps of deposition, ωB97M-V's values on a cluster lay a mean 0.07 eV (6%) from its values on the whole slab in our DFT code, mostly binding more, and 0.19 eV (25%) for one adsorption.", "zero_point_terms": "They are harmonic, from the vibrations of 8 atoms at and around the reacting bonds, with all the others held. DFT's are from central differences of 0.03 Å, which soften the turning of an X–H, so that a free H₂'s or HF's reads up to about 200i cm⁻¹. "}, "known_errors": ["Where 17 saddles from the same search were set against experiments, mostly for small molecules on silicon and metals, r²SCAN+rVV10's energy from the gas was off by 0.38 eV on average (70% of their mean size), and too low in 16. Against seven measured activation energies of eliminations from silanes, halodisilanes and germanes in the gas, r²SCAN+rVV10 with zero-point terms was off by 0.18 eV on average (8%), and missed our mark on the changes between like reactions (0.28 eV off, or about 100% of their mean size). On those molecules ωB97M-V (7%) and CCSD(T) (5%) met our marks. The highest step of one atom's removal didn't predict the measured activation energies of eight whole etches of Si and SiO₂, and missed our mark. Three of those, all by halogens or their atoms, had a stage for which no path to a stable product was found, and the other five were off by 0.8 eV on average (about 80%). These checks, and any counts of repeated searches, are from calculations in our DFT code, another code. The quickest 26 of 28 steps that were searched afresh in both codes had the same sort of outcome, though in one a search found only a part of the path. Their r²SCAN+rVV10 barriers and other energies differed by a mean 0.018 eV (under 2%), and by at most 0.05 eV but for two reaction energies (0.13 and 0.28 eV), whose searches probably found different products. The other 2 weren't compared.", "In a random 44 steps with a whole barrier, a harder search from another seed moved that by a mean 0.04 eV (3%), and lowered no highest saddle by over 0.05 eV, but in two it found only a barrier 0.3 or 0.5 eV (5 or 48%) higher. Of eight with a partial or stray path, it lowered one by 1.05 eV (75% of those barriers' mean). Of 11 with no barrier, it gave a saddle in one. ", "Energies are electronic ones, extrapolated to no smearing, with no zero-point, thermal or entropy terms and no spin–orbit coupling. They hold for this slab and coverage, and the slab's size wasn't varied for this case."], "reacting_bonds": {"mechanism_searched": "The reacting Si atom gains OH, and the H atom from which it parts gains H.", "site_and_mechanism": "directly", "bonds_to_form": ["Si81–O112", "H111–H113"], "bonds_to_break": ["O112–H113", "Si81–H111"]}, "outcome": "One saddle was found on the path.", "values": [{"quantity": "barrier", "definition": "The energy of the saddle less that of the adsorbed complex. The path itself starts 0.07 eV above the latter, and no barrier between those two was calculated.", "eV": {"r²SCAN+rVV10": 1.83, "CCSD(T) on a cluster": 2.15, "HSE06-D3(BJ)": 1.96, "rev-vdW-DF2": 1.78, "RPBE": 2.03, "ωB97M-V on a cluster": 2.02}, "agreement": "The slab's 3 methods with dispersion span 0.18 eV, or 10% of r²SCAN+rVV10's value.", "zero_point_term_to_add_eV": {"r²SCAN+rVV10": -0.13}}, {"quantity": "saddle's energy from the gas", "definition": "The energy of the saddle less that of the reactants apart. It's negative where the saddle lies below the gas's level.", "eV": {"r²SCAN+rVV10": 1.1, "CCSD(T) on a cluster": 1.44, "HSE06-D3(BJ)": 1.24, "rev-vdW-DF2": 1.11, "RPBE": 1.64, "ωB97M-V on a cluster": 1.31}, "agreement": "The slab's 3 methods with dispersion agree on the sign, and span 0.14 eV, or 13% of r²SCAN+rVV10's value. RPBE, without dispersion, has the same sign as r²SCAN+rVV10.", "zero_point_term_to_add_eV": {"r²SCAN+rVV10": -0.02}}, {"quantity": "reverse barrier", "definition": "The energy of the saddle less that of the path's end.", "eV": {"r²SCAN+rVV10": 2.34, "CCSD(T) on a cluster": 2.62, "HSE06-D3(BJ)": 2.34, "rev-vdW-DF2": 2.26, "RPBE": 2.42, "ωB97M-V on a cluster": 2.47}, "agreement": "The slab's 3 methods with dispersion span 0.08 eV, or 3% of r²SCAN+rVV10's value.", "zero_point_term_to_add_eV": {"r²SCAN+rVV10": 0.09}}, {"quantity": "adsorption energy", "definition": "The energy of the adsorbed complex less that of the reactants apart. It's negative where the gas binds, before it reacts. Only places near the reacting sites were searched.", "eV": {"r²SCAN+rVV10": -0.73, "CCSD(T) on a cluster": -0.71, "HSE06-D3(BJ)": -0.72, "rev-vdW-DF2": -0.67, "RPBE": -0.39, "ωB97M-V on a cluster": -0.71}, "agreement": "The slab's 3 methods with dispersion agree on the sign, and span 0.06 eV, or 8% of r²SCAN+rVV10's value. RPBE, without dispersion, has the same sign as r²SCAN+rVV10.", "zero_point_term_to_add_eV": {"r²SCAN+rVV10": 0.1}}, {"quantity": "reaction energy", "definition": "The energy of the products apart less that of the reactants apart. It's negative where the step releases energy. The surface after was relaxed from this path's end, and may not be in its lowest form.", "eV": {"r²SCAN+rVV10": -1.18, "CCSD(T) on a cluster": -1.1, "HSE06-D3(BJ)": -1.01, "rev-vdW-DF2": -1.08, "RPBE": -0.8, "ωB97M-V on a cluster": -1.09}, "agreement": "The slab's 3 methods with dispersion agree on the sign, and span 0.17 eV, or 14% of r²SCAN+rVV10's value. RPBE, without dispersion, has the same sign as r²SCAN+rVV10.", "zero_point_term_to_add_eV": {"r²SCAN+rVV10": -0.15}}, {"quantity": "reaction energy before anything leaves", "definition": "The energy of the path's end less that of the reactants apart.", "eV": {"r²SCAN+rVV10": -1.25, "CCSD(T) on a cluster": -1.17, "HSE06-D3(BJ)": -1.1, "rev-vdW-DF2": -1.15, "RPBE": -0.77, "ωB97M-V on a cluster": -1.16}, "agreement": "The slab's 3 methods with dispersion agree on the sign, and span 0.15 eV, or 12% of r²SCAN+rVV10's value. RPBE, without dispersion, has the same sign as r²SCAN+rVV10.", "zero_point_term_to_add_eV": {"r²SCAN+rVV10": -0.11}}, {"quantity": "desorption energy of what leaves", "definition": "The energy of the products apart less that of the path's end. It includes the surface's relaxation afterwards, and no barrier to it was searched for.", "eV": {"r²SCAN+rVV10": 0.07, "CCSD(T) on a cluster": 0.07, "HSE06-D3(BJ)": 0.08, "rev-vdW-DF2": 0.07, "RPBE": -0.03, "ωB97M-V on a cluster": 0.08}, "agreement": "The slab's 3 methods with dispersion agree on the sign, and span 0.01 eV.", "zero_point_term_to_add_eV": {"r²SCAN+rVV10": -0.04}}], "rate_constants": {"about": "log₁₀ of rates in s⁻¹ over one saddle at one site, by harmonic transition-state theory. Each takes its method's energies, and r²SCAN+rVV10's quantum vibrations of the atoms that the zero-point terms cover, with those under 50 cm⁻¹ raised to that. The spread is that of the methods with dispersion. It isn't the whole error, since tunnelling, other paths, anharmonic motion and the other atoms' entropy are left out. None is given where a barrier is too low for the theory, or from a molecule that the method binds by under 3kT. They haven't been checked against measurements, and aren't rates of growth or etching.", "tables": [{"of": "From the gas over the saddle. It's for a free site and an ideal gas at 1 Torr, and holds while adsorbed molecules mostly desorb again. None is given where they would mostly fill the site.", "rates": [{"celsius": 25, "log10_per_second": {"r²SCAN+rVV10": null, "CCSD(T) on a cluster": null, "HSE06-D3(BJ)": null, "rev-vdW-DF2": -16.1, "RPBE": -25.0, "ωB97M-V on a cluster": null}}, {"celsius": 250, "log10_per_second": {"r²SCAN+rVV10": -8.3, "CCSD(T) on a cluster": -11.6, "HSE06-D3(BJ)": -9.7, "rev-vdW-DF2": -8.4, "RPBE": -13.5, "ωB97M-V on a cluster": -10.3}, "spread_in_decades": 3.3}, {"celsius": 600, "log10_per_second": {"r²SCAN+rVV10": -4.2, "CCSD(T) on a cluster": -6.2, "HSE06-D3(BJ)": -5.0, "rev-vdW-DF2": -4.2, "RPBE": -7.3, "ωB97M-V on a cluster": -5.4}, "spread_in_decades": 2.0}]}, {"of": "From the adsorbed complex over the saddle. The molecule can desorb instead, so this doesn't rank gases by how readily they react.", "rates": [{"celsius": 25, "log10_per_second": {"r²SCAN+rVV10": -16.3, "CCSD(T) on a cluster": -21.9, "HSE06-D3(BJ)": -18.6, "rev-vdW-DF2": -15.6, "RPBE": -19.8, "ωB97M-V on a cluster": -19.7}, "spread_in_decades": 6.3}, {"celsius": 250, "log10_per_second": {"r²SCAN+rVV10": -4.0, "CCSD(T) on a cluster": -7.2, "HSE06-D3(BJ)": -5.3, "rev-vdW-DF2": -3.6, "RPBE": -6.0, "ωB97M-V on a cluster": -6.0}, "spread_in_decades": 3.6}, {"celsius": 600, "log10_per_second": {"r²SCAN+rVV10": 2.5, "CCSD(T) on a cluster": 0.6, "HSE06-D3(BJ)": 1.7, "rev-vdW-DF2": 2.7, "RPBE": 1.3, "ωB97M-V on a cluster": 1.3}, "spread_in_decades": 2.1}]}]}, "notes": ["A separate search over sites and conformers found no product of this equation alone that lies more than 0.05 eV below this path's."], "states": {"about": "All of these are r²SCAN+rVV10's, unless a key names another method. An atom's number is its place in the cell, and a bonded neighbour is any atom within about 1.3 times the sum of the covalent radii, which at a saddle can be a mere contact. Energies count from the surface before the step, with any arriving gas far away. An imaginary wavenumber is from DFT's curvature along a direction that the optimiser's model gave, so its size is roughly a lower limit. Stiff vibrations are the harmonic ones above 1300 cm⁻¹, of the atoms around the reacting bonds alone. A slab's gap and edges are those of the whole thin slab at its k-points, surface states and underside included, so they aren't the material's own. Where a molecule has no bound empty level, its LUMO is a state of its box. The dipole is the whole cell's, and is positive where its positive end is on top. Bader's charges are from VASP's smooth valence density, in basins that critic2 found, and in tests lay up to 0.23 e from those of our DFT code (about 6% of Si's, and 10% of H's). ", "in_order": [{"state": "the surface before the step", "is": "a minimum", "lengths_Å": {"Si81–H111": 1.46}, "stiff_vibrations_per_cm": [2311], "bonded_neighbours_Å": {"Si81": "H111 1.46, O85 1.62, O78 1.63, O57 1.63", "H111": "Si81 1.46"}, "bader_charges_e": {"Si81": 3.11, "H111": -0.65}, "gap_eV": {"r²SCAN+rVV10": 6.71, "HSE06-D3(BJ)": 7.73}, "band_edges_from_the_vacuum_eV": {"r²SCAN+rVV10": {"highest_filled": -8.08, "lowest_empty": -1.38}, "HSE06-D3(BJ)": {"highest_filled": -9.0, "lowest_empty": -1.27}}, "dipole_e_Å": 0.05}, {"state": "the arriving gas", "is": "a molecule of H₂O", "lengths_Å": {"O112–H113": 0.96}, "stiff_vibrations_per_cm": [1629, 3778, 3882], "bonded_neighbours_Å": {"O112": "H113 0.96, H114 0.96", "H113": "O112 0.96"}, "bader_charges_e": {"O112": -1.25, "H113": 0.62}, "homo_lumo_gap_eV": {"r²SCAN+rVV10": 7.19, "HSE06-D3(BJ)": 7.95}}, {"state": "the adsorbed complex", "is": "a minimum off the path, the lowest that was found with the gas whole, which may lie at another site", "energy_eV": -0.73, "lengths_Å": {"O112–H113": 0.96, "O112–H110": 1.8, "H114–O100": 1.8}, "stiff_vibrations_per_cm": [1650, 2310, 3428, 3833], "bonded_neighbours_Å": {"O100": "H104 0.97, Si76 1.64", "H110": "O107 0.97", "O112": "H113 0.96, H114 0.98", "H113": "O112 0.96", "H114": "O112 0.98"}, "bader_charges_e": {"O100": -1.49, "H110": 0.7, "O112": -1.32, "H113": 0.66, "H114": 0.68, "sum over the atoms from the gas": 0.03}, "gap_eV": {"r²SCAN+rVV10": 6.58, "HSE06-D3(BJ)": 7.52}, "dipole_e_Å": 0.37}, {"state": "the path's start", "is": "a minimum", "energy_eV": -0.65, "lengths_Å": {"Si81–O112": 4.24, "H111–H113": 3.51, "O112–H113": 0.96, "Si81–H111": 1.47}}, {"state": "the saddle", "is": "a saddle", "energy_eV": 1.1, "lengths_Å": {"Si81–O112": 1.86, "H111–H113": 1.09, "O112–H113": 1.16, "Si81–H111": 1.69}, "angles_deg": {"H113–O112–Si81": 72, "H111–Si81–O112": 71, "O112–H113–H111": 135, "Si81–H111–H113": 81}, "imaginary_wavenumber_per_cm": 1231, "stiff_vibrations_per_cm": [1346, 1782, 2018, 3255], "bonded_neighbours_Å": {"Si81": "O78 1.63, O85 1.64, O57 1.66, O112 1.86, H111 1.69, H113 1.86", "H111": "Si81 1.69", "O112": "H114 0.99, H113 1.16, Si81 1.86", "H113": "O112 1.16, Si81 1.86"}, "bader_charges_e": {"Si81": 3.2, "H111": -0.55, "O112": -1.41, "H113": 0.51}, "gap_eV": {"r²SCAN+rVV10": 6.18, "HSE06-D3(BJ)": 7.05}, "dipole_e_Å": 0.07}, {"state": "the path's end", "is": "a minimum", "energy_eV": -1.25, "lengths_Å": {"Si81–O112": 1.63, "H111–H113": 0.75, "O112–H113": 3.01, "Si81–H111": 3.49}, "stiff_vibrations_per_cm": [3767, 4344], "bonded_neighbours_Å": {"Si81": "O85 1.62, O78 1.62, O57 1.62, O112 1.63", "H111": "H113 0.75", "O112": "H114 0.97, Si81 1.63", "H113": "H111 0.75"}, "bader_charges_e": {"Si81": 3.24, "H111": -0.01, "O112": -1.49, "H113": 0.01}, "gap_eV": {"r²SCAN+rVV10": 6.74, "HSE06-D3(BJ)": 7.79}, "dipole_e_Å": -0.08}, {"state": "the surface after the step", "is": "a minimum", "lengths_Å": {"Si81–O112": 1.63}, "stiff_vibrations_per_cm": [3768], "bonded_neighbours_Å": {"Si81": "O85 1.62, O78 1.62, O57 1.62, O112 1.63", "O112": "H114 0.96, Si81 1.63"}, "bader_charges_e": {"Si81": 3.24, "O112": -1.48}, "gap_eV": {"r²SCAN+rVV10": 6.71, "HSE06-D3(BJ)": 7.75}, "band_edges_from_the_vacuum_eV": {"r²SCAN+rVV10": {"highest_filled": -8.31, "lowest_empty": -1.59}, "HSE06-D3(BJ)": {"highest_filled": -9.19, "lowest_empty": -1.44}}, "dipole_e_Å": -0.1}, {"state": "the leaving gas", "is": "a molecule of H₂", "lengths_Å": {"H111–H113": 0.74}, "stiff_vibrations_per_cm": [4376], "bonded_neighbours_Å": {"H111": "H113 0.74", "H113": "H111 0.74"}, "bader_charges_e": {"H111": 0.03, "H113": -0.03}, "homo_lumo_gap_eV": {"r²SCAN+rVV10": 10.86, "HSE06-D3(BJ)": 11.46}}]}, "structures": {"about": "Positions in Å of the reacting groups and the atoms that hold them, with the vacuum along +z. The minima and saddles are r²SCAN+rVV10's. The slab is periodic in its plane, so two bonded atoms may be printed a cell apart.", "the path's start": "O57 5.25 11.16 11.66; O78 3.69 13.11 12.42; Si81 5.05 12.31 12.79; O85 6.30 13.34 12.82; H111 4.92 11.72 14.13; O112 2.95 9.53 15.21; H113 3.15 9.46 16.15; H114 3.67 9.07 14.75", "the saddle": "O57 5.26 11.19 11.65; O78 3.64 13.05 12.46; Si81 4.98 12.25 12.90; O85 6.33 13.18 12.81; H111 4.94 12.79 14.51; O112 4.35 10.87 13.98; H113 4.69 11.74 14.67; H114 4.68 9.94 13.97", "the path's end": "O57 5.22 11.16 11.59; O78 3.67 13.14 12.39; Si81 4.99 12.27 12.74; O85 6.26 13.27 12.83; H111 4.12 14.93 14.82; O112 4.64 11.54 14.16; H113 4.31 14.34 15.22; H114 5.01 10.66 14.30"}, "run_times": ["search for the step's paths with the learned potential PET-MAD and D3(BJ) (114 atoms): 4,392 s on 16 vCPUs (AMD EPYC).", "starts for a second search with the learned potential PET-MAD and D3(BJ) (114 atoms): 488 s on 8 vCPUs (AMD EPYC).", "searches for saddles and their ends with a learned potential, and not DFT (114 atoms): 66 s on one shared H100.", "single points on a second search's paths with the learned potential PET-MAD and D3(BJ) (114 atoms): 207 s on 4 vCPUs (AMD EPYC).", "search for the lowest product with the learned potential PET-MAD and D3(BJ) (114 atoms): 493 s on 16 vCPUs (AMD EPYC).", "first guesses at the step's saddles with the learned potential PET-MAD and D3(BJ) (114 atoms): 282 s on 16 vCPUs (Intel Xeon).", "relaxations with a learned potential, and not DFT (112 atoms): 32 s on one shared H100.", "checks of the proposed structures with the learned potential PET-MAD and D3(BJ) (114 atoms): 41 s on 8 vCPUs (AMD EPYC).", "single points of a molecule or a capped cluster in HSE06-D3(BJ), ωB97M-V, r²SCAN+rVV10, in a triple-zeta basis, in PySCF, 7 runs (2 to 11 atoms): 4 to 51 s each on 8 vCPUs (AMD EPYC, Intel Xeon).", "CCSD(T) of a molecule or a capped cluster in a triple-zeta basis, with MP2 in a quadruple-zeta one, in PySCF, 7 runs (2 to 11 atoms): 5 to 64 s each on 8 vCPUs (AMD EPYC, Intel Xeon)."]}